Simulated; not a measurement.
{"property": "binding of a point defect to a dislocation", "host": "InP", "host_structure": "zinc-blende", "dislocation": "perfect 60° dislocation", "burgers_vector": "1/2⟨110⟩, 4.18 Å long", "line": "⟨110⟩", "glide_plane": "{111}", "core": "In core", "form": "glide set, with a 5/7 ring and a single period (rings as seen along the line)", "defect": "As in place of In", "series": ["Substitutes for In, and its vacancy, at the perfect 60° dislocation (In core) in InP, by defect", "As in place of In at the dislocations of InP, by dislocation"], "definition": "The defect's energy in the perfect crystal less that at its best place found at the core, each over the same cell without it, so that a positive value means attraction. The defect is defined by the atoms added and removed, and may take any shape. The main value has the Fermi level at the middle of each method's own gap, and on each side the charge that HSE06 makes stable there, among those found. The cores' own bands keep their filling.", "cell": "A periodic cell of 576 atoms, 16.7 Å long along the line, has two straight dislocations of opposite sign. Each lies 20 Å from the nearest other, and the cell was strained to cancel its mean stress, except along the line. They were begun undissociated, and the cell is too small for widely split partials. The two cores are chemically unlike, and can carry opposite charges, which shifts each one's electrostatic potential. One dislocation takes the defect.", "method": "Plane-wave PAW DFT in our DFT code, at 0 K, with no vibrations or spin–orbit coupling. Every run has a cutoff of 330 eV (the middle of its fade, and below the program's default for many elements) and Gaussian smearing of 0.01 eV. r²SCAN relaxed the structures, at its own lattice. The values in HSE06 and a dielectric-dependent r²SCAN hybrid (10.3% exact exchange, which is 1/ε∞ in r²SCAN) are single points on those. Each supercell's energy follows our DFT code's search for lower electronic states, magnetic ones included. The reference is a perfect supercell of 576 atoms with the same length along the line. Forces are under 0.02 eV/Å, at the k-point (¼, ¼, ¼). Charged cells have Kumagai and Oba's correction, with r²SCAN's static permittivity (a mean of 12.7), and the two cells are aligned by the potential at the atoms farthest from the cores. A charge counts only where our own test finds its carriers bound to the defect, and not spread through the cell or along a core. A carrier that only a hybrid's own relaxation would trap is missed.", "search": "At the core the learned potential PET-MAD made 56 relaxations, from unlike sites and from random leaps. At each charge of the main search another learned potential relaxed 36 starts. DFT relaxed 12 structures: the lowest of those and some sites picked for their strain or bonding, and at other charges its own lowest and some with a bond opened. The perfect crystal was searched likewise, with 13 in DFT.", "known_errors": "This kind of calculation missed its small check against measurements. In Si, r²SCAN binds neutral O 44% and neutral B 90% more strongly than measured, and neutral Au 53% more weakly, though measurements average over sites. A weaker check of sites, mostly against images of nitride alloys, passed with 9 of 10: in eight cases in GaN, AlN and diamond (four from one experiment) r²SCAN puts the solute on the observed side of the core, as its size alone would, and in GaN it picks the dislocation that gathers more Al, but not the one that gathers more Mg. Binding energies in other hosts, and the charge levels, are unchecked. In 15 repeats, a cell with 1.8 times the atoms changed r²SCAN's binding by 0.025 eV (3%) on average, and by up to 0.08 eV (20%) for a charged dopant in GaAs. In 5, a longer line changed it by 0.016 eV (1%) on average. In 29 random cases, two searches from different seeds, one twice as wide and neither with exchanges of atoms, gave main values within 0.05 eV in 25. For a vacancy and an interstitial in SiC they differed by 0.6 and 0.7 eV (19 and 66%). In 6 cases the energy at some charge differed by over 0.1 eV, so the other charges and the levels are less sure. On 67 bindings in 14 semiconductors, r²SCAN in VASP differed by 0.024 eV (2%) on average, and at most by 0.18 eV (43%), for Cu in InP. That leaves out five in which VASP ended in another spin state, and those in which it gave no value. In 58 tests of r²SCAN, PBEsol and RPBE on small cells, these settings gave forces within 0.5% of those at 600 eV with the default cores.", "charge": {"at_the_core": 0, "in_the_perfect_crystal": 1}, "binding_energy_eV": {"r²SCAN": 2.3, "HSE06": 2.28, "dielectric-dependent r²SCAN hybrid": 2.38}, "agreement": "All find attraction. They span 0.10 eV, or 4% of their mean size.", "by_charge": {"+2": {"r²SCAN at the core": "leaves holes in a band", "r²SCAN in the perfect crystal": "4 P at 2.38 Å, 0.0 μB"}, "+1": {"r²SCAN at the core": "not calculated", "r²SCAN in the perfect crystal": "4 P at 2.47–2.48 Å, 1.0 μB"}, "0": {"r²SCAN at the core": "2 P + 1 In at 2.32–2.81 Å, 0.0 μB", "r²SCAN in the perfect crystal": "4 P at 2.55 Å, 0.0 μB", "binding_eV": {"r²SCAN": 2.43, "HSE06": 2.51}}, "−1": {"r²SCAN at the core": "2 P + 2 In at 2.32–2.83 Å, 1.0 μB, but not stable while the clean core is neutral, so the core itself may hold these carriers", "r²SCAN in the perfect crystal": "3 P at 2.47–2.48 Å, 1.0 μB, and metastable, as freeing carriers to a band gains 0.71 eV"}, "−2": {"r²SCAN at the core": "1 P + 2 In at 2.30–2.70 Å, 0.0 μB, but not stable while the clean core is neutral, so the core itself may hold these carriers", "r²SCAN in the perfect crystal": "leaves electrons in a band"}}, "charge_levels": {"about": "Transitions between the charges that count, in eV above the perfect crystal's valence edge, so with no shallow, hydrogen-like ones. HSE06 has only the charges that r²SCAN makes stable, or nearly so, in or near its gap, at the core or in the crystal. The core's are given only within the window in which the clean core stays neutral, as judged by the clean array's bands and by opening or forming a bond to trap two carriers, with like trials of one.", "r²SCAN": {"crystal's_gap": 1.03, "in_the_perfect_crystal": {"+2/+1": 0.32, "+1/0": 0.64}, "window": [0.22, 0.89], "at_the_core": "none found", "binding_eV_with_the_Fermi_level_at_the_window's_ends": [1.91, 2.43]}, "HSE06": {"crystal's_gap": 1.36, "in_the_perfect_crystal": {"+2/+1": 0.63, "+1/0": 0.91}, "window": [0.24, 1.2], "at_the_core": "none found", "binding_eV_with_the_Fermi_level_at_the_window's_ends": [1.45, 2.51]}}, "by_place": {"about": "r²SCAN's binding at each unlike place that it relaxed, with the charge 0 there and in the perfect crystal.", "columns": ["x from the core's middle (Å)", "y", "the clean site's volume (% over the crystal's)", "nearest atoms", "binding (eV)"], "rows": [[0.0, 1.1, 22.7, "2 P + 1 In at 2.32–2.81 Å", 2.43], [-0.1, 1.3, 22.7, "2 P + 1 In at 2.34–2.74 Å", 2.04], [-1.6, 4.3, -5.5, "3 P at 2.33–2.37 Å", 1.07], [2.5, 1.0, 2.7, "3 P at 2.36–2.42 Å", 1.02], [-9.7, -9.6, 0.0, "4 P at 2.50–2.58 Å", 0.03, "between the dislocations"]]}, "structures_in_r²SCAN": {"about": "Of the main states. Atoms are given in Å from the guest, with z along the line, and at the core y normal to {111}. The crystal's nearest neighbours are 2.56 Å apart. A Löwdin charge depends on its basis, and suits only a comparison of the two places.", "clean_core": {"period_ang": 4.18, "in_8.35_ang_of_line": {"rings_of_3_4_5_or_7_atoms": {"5": 2, "7": 6}, "atoms_without_their_four_usual_neighbours": {"In bonded to 1 In and 2 P": 2, "In bonded to 1 In and 3 P": 2}}, "shortest_and_longest_bonds_ang": {"In–P": [2.48, 2.73], "In–In": [2.75, 2.75]}, "least_and_greatest_bond_angle_deg": [92, 144]}, "at_the_core": {"ang_from_the_core's_middle": 1.1, "side": "the extra half-plane's (compressed)", "clean_site's_Voronoi_volume_percent_over_the_crystal's": 22.7, "clean_site's_neighbours": {"In": 1, "P": 2}, "electron's_potential_energy_at_the_clean_site_over_the_far_atoms'_eV": -0.26, "nearest_atoms": "2 P + 1 In at 2.32–2.81 Å", "ang_off_its_site": 0.88, "host_atoms_that_moved_over_0.3_bonds": 0, "Lowdin_charge_e": 0.04, "moment_added_to_the_cell_muB": 0.0, "atoms": ["As 0.00 0.00 0.00", "P -0.41 2.28 0.05", "P -1.96 -1.10 0.61", "In 2.38 -0.15 1.48", "In 0.02 -0.13 -3.24", "In -3.39 -0.39 -1.50", "In 1.97 3.18 -0.23", "P 3.51 -1.30 -0.51", "In 2.68 -0.27 -2.66", "In -1.30 -3.67 0.96", "In -1.54 3.15 -2.08", "In -1.57 3.14 2.16", "P 3.02 2.27 1.87", "In -3.32 -0.32 2.67", "P -2.15 -1.30 -3.54", "P 3.08 2.24 -2.32", "P 0.11 -4.43 -1.06"]}, "in_the_perfect_crystal": {"nearest_atoms": "4 P at 2.47–2.48 Å", "ang_off_its_site": 0.0, "host_atoms_that_moved_over_0.3_bonds": 0, "Lowdin_charge_e": 0.35, "moment_added_to_the_cell_muB": 1.0, "guest's_Hirshfeld_moment_muB": 0.09, "charge_correction_eV": 0.06, "atoms": ["As 0.00 0.00 0.00", "P 0.00 2.47 0.00", "P -2.33 -0.82 0.00", "P 1.17 -0.82 -2.03", "P 1.17 -0.82 2.03", "In -2.38 -3.42 0.00", "In 1.19 -3.42 -2.06", "In 1.19 -3.42 2.07", "In -1.22 3.39 -2.11", "In -1.22 3.39 2.11", "In 3.63 0.02 -2.07", "In 2.44 3.39 0.00", "In -3.60 0.02 2.11", "In -3.60 0.02 -2.11", "In 3.63 0.02 2.07", "In -0.03 0.02 -4.18", "In -0.03 0.02 4.18"]}}, "run_times": ["r²SCAN relaxation of the host alone in the dipole's cell, with a search for lower electronic states, in our DFT code (576 atoms): 53 s on one H200.", "a search of a defect's sites and shapes, with the learned potential PET-MAD, 2 runs (576 atoms): 185 to 232 s each on 16 vCPUs (AMD EPYC, Intel Xeon).", "r²SCAN relaxation of the defect in the dipole's cell, with a search for lower electronic states, in our DFT code, 12 runs (576 atoms): 57 to 459 s each on one H100.", "relaxations with a learned potential, and not DFT, 9 runs (576 atoms): 3 to 9 s each on one shared H100.", "r²SCAN relaxation of the host after the guest has left, in the dipole's cell, with a search for lower electronic states, in our DFT code, 5 runs (576 atoms): 57 to 61 s each on one H100.", "HSE06 single point of the defect in the dipole's cell, with a search for lower electronic states, in our DFT code, 2 runs (576 atoms): 139 s each on one H100.", "HSE06 single point of the host alone in the dipole's cell, with a search for lower electronic states, in our DFT code (576 atoms): 116 s on one H100.", "r²SCAN relaxation of carriers that the clean core traps, in the dipole's cell, with a search for lower electronic states, in our DFT code, 6 runs (576 atoms): 145 to 476 s each on one H100.", "HSE06 single point of carriers that the clean core traps, in the dipole's cell, with a search for lower electronic states, in our DFT code, 3 runs (576 atoms): 125 to 128 s each on one H100.", "dielectric-dependent r²SCAN hybrid single point of the defect in the dipole's cell, with a search for lower electronic states, in our DFT code (576 atoms): 176 s on one H100.", "dielectric-dependent r²SCAN hybrid single point of the host alone in the dipole's cell, with a search for lower electronic states, in our DFT code (576 atoms): 153 s on one H100.", "r²SCAN relaxation of the host alone in the perfect supercell, with a search for lower electronic states, in our DFT code (576 atoms): 46 s on one H100.", "r²SCAN relaxation of the defect in the perfect supercell, with a search for lower electronic states, in our DFT code, 13 runs (576 atoms): 53 to 323 s each on one H100.", "HSE06 single point of the defect in the perfect supercell, with a search for lower electronic states, in our DFT code, 3 runs (576 atoms): 137 to 148 s each on one H100.", "HSE06 single point of the host alone in the perfect supercell, with a search for lower electronic states, in our DFT code (576 atoms): 111 s on one H200.", "dielectric-dependent r²SCAN hybrid single point of the defect in the perfect supercell, with a search for lower electronic states, in our DFT code (576 atoms): 182 s on one H100.", "dielectric-dependent r²SCAN hybrid single point of the host alone in the perfect supercell, with a search for lower electronic states, in our DFT code (576 atoms): 148 s on one H200."]}